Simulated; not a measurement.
{"formula": "TiVS3", "space_group": "R-3", "property": "refractive index and optical absorption", "method": {"name": "r²SCAN by independent particles, moved to HSE06's gap, without excitons, local fields, phonons or spin–orbit coupling", "program": "dft", "known_error": "We have no test on magnets, and in our tests on 54 other crystals with direct gaps over 1.2 eV, it missed the refractive index measured below the gap by 3% on average."}, "notes": ["HSE06 can open a false gap in a magnetic chalcogenide, pnictide or intermetallic compound of V, Cr, Fe, Co or Ni that is really a metal, or make a real gap far too wide: in one of our tests three times the measured one.", "The onsets share the error of HSE06's gap. In our tests on 44 magnetic insulators of 3d metals, HSE06 missed the measured gap, mostly an edge of absorption, by 0.7 eV on average, and was usually too wide.", "The remaining notes are on the crystal's structure and ground state.", "r²SCAN can choose the wrong magnetic order, or give one to a crystal that really has none."], "caution": "Some of these results are doubtful; see the notes after them.", "values": {"refractive_index_at_long_wavelengths": 4.18, "electronic_permittivity": 17.5, "refractive_index_at_589_nm": 2.99, "refractive_index_at_589_nm_by_polarisation": {"across c": 2.76, "along c": 3.42}, "birefringence_at_long_wavelengths": 0.131, "birefringence_at_589_nm": 0.659, "abbe_number": null, "onset_of_direct_absorption_at_1_per_μm_eV": 1.15, "onset_above_band_gap_eV": 0.13, "onset_of_direct_absorption_at_10_per_μm_eV": 1.26, "direct_absorption_at_589_nm_per_μm": 48, "efficiency_of_an_ideal_solar_cell_0.5_μm_thick_by_direct_absorption_percent": 28.4}, "structure": {"cell": {"a": 6.048, "c": 16.766}, "sites": [["Ti", "6c", 0, 0, 0.1651], ["V", "6c", 0, 0, 0.3384], ["S", "18f", 0.0039, 0.327, 0.7503]], "relaxed_in": "r²SCAN", "starting_structure": "a calculated one from the Alexandria database"}, "ground_state": {"method": "r²SCAN", "program": "dft", "energy_above_hull_meV_per_atom": 39, "magnetic_order": "antiferromagnetic"}, "notes_on_the_results": {"notes": ["Every transition is moved up by 0.93 eV, which makes the least direct gap 1.15 eV, as in HSE06. The band gap in HSE06 is 1.02 eV, and without phonons nothing is absorbed between the two.", "The transition across r²SCAN's least direct gap is weak: its Kane energy 2|p|²/m is 0.15 eV, as a mean over polarisations (0.22 across c and 0.01 along c). No transition at that point up to 3.0 eV higher has a mean Kane energy of 1 eV.", "The polarisations' onsets lie close together: their spread, from where one reaches 1 per μm to where all do, is 0.07 eV.", "Up to 8 eV, the mean ε₂, smoothed by 0.1 eV, has peaks of 26 at 1.7 eV and 11 at 3.1 eV.", "Light of 589 nm lies above the direct gap, so the index there is the real part of a complex one, which we haven't tested and which can change fast with the wavelength. The mean index doesn't rise from 656 nm to 486, where it is 3.23 and 2.53, so it has no Abbe number.", "Sunlight (AM1.5G) offers 46.9 mA/cm² above the band gap of 1.02 eV, of which a film 500 nm thick on a mirror, with no reflection at its front, absorbs 42.2 by direct transitions. With only the radiative loss of a perfect absorber with that gap, a film's efficiency would be 28.4%. That is as uncertain as the absorption near the edge.", "The shift exceeds the gap that it corrects, so the strength of the absorption near the edge is uncertain. Where that absorption is strong, the index is uncertain too, even at long wavelengths. In a magnet one shift for all transitions is crude, and those within an ion's own shell, which colour many such crystals, are missing.", "The remaining notes are on the crystal's structure and ground state.", "The crystal's relaxation began in space group P-1 with 10 atoms in the primitive cell, and ended within 0.03 Å of the higher symmetry of space group R-3.", "Calculated moments can open a gap as narrow as this crystal's in one that is really a metal, as r²SCAN's do in TaSe₂, though a real gap may also be wider."]}, "run_times": {"this_property": ["HSE06 single point with band energies (20 atoms, 24 k-points, bands at 7 k-points, spin-polarised): 69 s on 16 vCPUs (AMD EPYC).", "r²SCAN single point with independent-particle optics (20 atoms, 108 k-points, 197 bands, k·p interpolation between the k-points, spin-polarised): 3.1 min on 16 vCPUs (Intel Xeon).", "r²SCAN single point with independent-particle optics (20 atoms, 108 k-points, 1 k-point for the optics, 64 empty bands, spin-polarised): 1.9 min on 16 vCPUs (Intel Xeon).", "Together these used 99 vCPU-minutes."]}}